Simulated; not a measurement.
{"film": "amorphous InGaZnO₄ of low density (5.24 g/cm³)", "defect": "an oxygen vacancy", "method": "Plane-wave PAW DFT in VASP 6.6.1, with the potentials In_d, Ga_d_GW, Zn, O and H, at 450 eV, in a periodic amorphous cell of about 72 metal atoms, made self-consistent at the one k-point (¼, ¼, ¼). Each run begins with a rough one in PBEsol, which in a charged cell gives a BRMIX warning, as it starts from neutral atoms. Every run is a single point at a structure that r²SCAN relaxed in our DFT code, in a cell that a learned potential had quenched. A defect's structure is a minimum from a search about one site. It needn't be the lowest there, nor its charge the stable one. The cell has one defect for about 100 O, and a uniform background cancels any charge. Its O are matched to the perfect film's by the least movement, which also names any vacant site, and a distance from the defect is from the nearest of that site and its H. r²SCAN and LAK are meta-GGAs, and HSE06 is a screened hybrid. A shift is a core electron's binding energy, as XPS sees it, less its element's mean in the perfect cell. An initial-state shift has no hole, and is that of the depth of r²SCAN's 1s level, for the metals too. A shift with the hole comes from the cost in total energy of taking an electron from one atom's O 1s, In 3d, Ga 2p or Zn 2p shell and out of the cell, while the valence electrons relax, without spin, and the atoms and the other core electrons are held. That cost less the 1s level's depth is set against its mean over eight O, or two atoms of that metal, drawn at random from the perfect cell, and the difference is added to the initial-state shift. A defect's cell is aligned with the perfect one on the levels of the half of the atoms that lie furthest from the defect. The atoms described are any hydroxyl's O, the nearest metal to any H on metal and, where electrons are trapped, the nearby metal or pair of metals whose spheres gain most s electrons in r²SCAN. Beside an H, those must also match the metals that hold the electrons in our DFT code. If that leaves no O or no metal, the most changed one is added, which is that within 4 Å whose 1s level the defect moves most, up or down. In, Ga and Zn count as bonded to O within 2.65, 2.35 and 2.5 Å, and to H within 2.45, 2.2 and 2.25, and H to O within 1.3.", "film's_making": "The film is modelled by 8 cubic, periodic and stoichiometric cells of 168 atoms, with no surface and no hydrogen of their own. A learned potential cooled each from a melt, at 10 K/ps from 1,900 to 700 K, in a swollen box that it then released, which left it less dense, with wider voids. r²SCAN relaxed the cells to zero pressure, though a cube keeps a shear stress of about 1 GPa, and aged them: it put a vacancy (neutral, and +2) or a proton at each O, or a hydride beside each metal atom, relaxed, undid that and relaxed again, and kept any form that was over 0.04 eV lower with no O–O or metal–metal bond. A wider search can still find lower ones. A sputtered or ALD film isn't made so, and its structure may differ.", "known_errors": "An initial-state shift can have the wrong sign beside a defect: in our first 450 or so defects, r²SCAN's hole added 0.4 to 1.0 eV at a hydroxyl, and took 0.3 to 1.0 eV from a metal with trapped electrons, 0.2 ± 0.1 from a hydride's metal and 0.1 ± 0.2 from an O beside a vacancy. Beside a charged defect that was alone, with no free carriers, the shifts would be roughly 0.2 eV higher for each positive charge and lower for each negative one, which can be 100% of them, and that isn't added. The few drawn atoms leave the zero of the shifts with a hole unsure by about 0.04 eV, or 8% of a shift of 0.5 eV. In five defects' cells, a cutoff of 600 eV or four k-points moved r²SCAN's shifts by at most 0.01 eV, or 2% of their mean size. Between gases, such shifts were within about 5% of those of PySCF with all electrons, though each metal had only two or three gases. No larger cell was tried, and no second code has repeated a film.", "lab_check": "Against hydroxyls' measured O 1s shifts in eight crystalline hydroxides and oxyhydroxides, r²SCAN's were 14% (0.16 eV) off on average, mostly too small, which passes our bar of 25%. LAK's and HSE06's were 12% off. In amorphous InGaZnO₄, ZnGa₂O₄ and ZnAl₂O₄, seven separations of O 1s from a metal's line, less the same in that metal's own oxide, were 92% (0.23 eV) off in r²SCAN, which misses that bar, though the sources themselves scatter by 0.1 to 0.3 eV. The shifts of metal–metal bonds in GaSe and InSe had the right sign and were 33% too small, but are too few for a test. No shift at a vacancy or a hydride was checked.", "series": "XPS shifts: oxygen vacancies in amorphous InGaZnO₄ of low density (5.24 g/cm³)", "cell": {"name": "cell 1, site 128, from a later search", "atoms_with_no_defect": "In24 Ga24 Zn24 O96", "side_Å": 13.43, "film's_density_g/cm³": 5.24}, "charge": "+2", "metals_about_the_vacant_site_in_the_perfect_film": "InGa2", "atoms_within_4_Å_of_the_defect_or_described_below,_by_their_numbers_in_this_cell,_xyz_in_Å": "the vacant site: 0.00 0.00 0.00; O 128: -1.63 0.38 -0.09; Ga 30: -0.57 1.82 0.42; O 81: 1.22 1.90 -0.03; In 16: -1.41 -0.05 -2.15; O 152: 1.39 -2.22 0.66; Zn 55: 1.29 -2.14 -1.19; O 138: 0.26 -1.28 -2.45; Ga 46: 1.29 -1.27 2.18; O 107: 0.03 1.56 -2.43; O 126: -0.32 -0.80 2.86; O 124: -0.69 2.15 2.21; Ga 26: -3.08 -0.51 0.72; Ga 31: 1.91 1.79 -1.87; O 98: 2.60 -0.04 2.23; Zn 64: 2.90 1.53 1.03; O 79: -1.25 3.47 -0.20; O 151: -2.97 -2.34 0.51; In 21: -1.59 0.77 3.46; O 94: 3.58 1.41 -1.03", "about_this_form": ["The film doesn't go back once this defect is undone, so its changes include a lasting rearrangement."], "atoms": [{"line": "O 1s of atom 81", "is": "the most changed O within 4 Å", "neighbours_(and_how_many_O_each_metal_has)": "Ga at 1.84 Å (4 O), Ga at 1.97 Å (5 O), Zn at 2.03 Å (5 O), In at 2.64 Å (5 O)", "from_the_defect_Å": 2.25, "in_the_perfect_film": "Ga at 1.93 Å (5 O), Ga at 1.97 Å (4 O), Zn at 2.05 Å (5 O), In at 2.19 Å (5 O)", "moved_from_there_Å": 0.5, "initial-state_shift_in_r²SCAN_eV": -0.16, "of_which_the_change_from_the_perfect_film_eV": 0.34, "shift_with_the_hole_eV": {"r²SCAN": -0.13, "LAK": -0.14, "HSE06": -0.17}}, {"line": "Ga 2p of atom 46", "is": "the most changed metal within 4 Å", "neighbours": "O at 1.80, 1.80, 1.81 and 1.97 Å; nearest metal In at 3.00 Å", "from_the_defect_Å": 2.84, "in_the_perfect_film": "O at 1.82, 1.83, 1.83 and 1.85 Å; nearest metal Zn at 3.09 Å", "moved_from_there_Å": 1.01, "initial-state_shift_in_r²SCAN_eV": -0.42, "of_which_the_change_from_the_perfect_film_eV": 0.32, "shift_with_the_hole_eV": {"r²SCAN": -0.35, "LAK": -0.38, "HSE06": -0.39}}], "other_atoms_within_4_Å": {"columns": "the atom (and its neighbours), its distance from the defect in Å, its initial-state shift in r²SCAN, and the change in that from the perfect film, in eV", "rows": ["O 128 (InGa2, was In2Ga2) 1.68 0.47 0.27", "Ga 30 (4 O, was 5 O) 1.95 -0.15 0.11", "In 16 (5 O, was 6 O) 2.57 -0.03 0.19", "O 152 (GaZn2) 2.70 -0.26 0.15", "Zn 55 (4 O) 2.77 0.16 0.24", "O 138 (InGaZn) 2.77 0.06 0.23", "O 107 (In2Ga) 2.89 -0.32 -0.19", "O 126 (In2Ga) 2.99 -0.43 0.00", "O 124 (In2Ga) 3.15 -0.33 -0.01", "Ga 26 (4 O) 3.21 -0.05 -0.08", "Ga 31 (5 O, was 4 O) 3.21 -0.14 -0.01", "O 98 (Ga2Zn) 3.43 -0.47 0.08", "Zn 64 (5 O) 3.44 -0.43 0.00", "O 79 (InGa2) 3.69 0.14 0.23", "O 151 (InGaZn) 3.82 -0.11 -0.01", "In 21 (5 O) 3.89 -0.27 0.01", "O 94 (Ga2Zn) 3.98 -0.26 -0.17"]}, "initial-state_shifts_in_r²SCAN_of_the_cell's_95_O": {"mean_change_from_the_perfect_film_of_the_11_within_4_Å_eV": 0.08, "greatest_eV": {"here": 0.69, "at_the_same_sites_in_the_perfect_film": 0.74}, "number_over_+0.8_eV": {"here": 0, "at_the_same_sites_in_the_perfect_film": 0}}, "rough_addition_to_the_shifts_beside_the_defect_if_it_were_alone,_with_no_background_or_free_carriers,_as_a_point_charge_in_the_film's_calculated_static_permittivity_eV": 0.5, "mean_seconds_for_one_hole_on_16_vCPUs,_with_the_last_two_starting_from_r²SCAN's_orbitals": {"the start in PBEsol": 266, "r²SCAN": 390, "LAK": 530, "HSE06": 2584}, "run_times": ["r²SCAN ground state, with core levels and field gradients, in VASP, 2 runs (167 to 168 atoms): 862 to 1,159 s each on 16 vCPUs (AMD EPYC, Intel Xeon).", "single points with a core hole in r²SCAN, then LAK, then HSE06, in VASP, 2 runs (167 atoms): 3,275 to 4,271 s each on 16 vCPUs (AMD EPYC).", "LAK ground state, with core levels and field gradients, in VASP (167 atoms): 785 s on 16 vCPUs (AMD EPYC).", "HSE06 ground state, with core levels and field gradients, in VASP (167 atoms): 4,294 s on 16 vCPUs (AMD EPYC)."]}